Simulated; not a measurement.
{"formula": "KCuZrSe3", "space_group": "Cmcm", "property": "large polarons", "method": {"name": "r²SCAN, by Fröhlich's model and Feynman's solution of it, from the band masses, the Born charges and the vibrations at Γ", "program": "dft", "known_error": "In our tests on six simple semiconductors and halides, the electrons' coupling lay within 20% of the value that follows from measurements in five (listed by Devreese, arXiv:cond-mat/0004497) and was half of it in CuCl (whose measured phonon we took from memory), and holes, edges of d or f bands and compounds of Pb, Bi or Po weren't tested."}, "notes": ["Spin–orbit coupling is left out. Where an edge is made of the levels of Se, other than s levels, it can change that carrier's mass severalfold, and the other values change with the mass.", "Masses are in electron masses, at the polar phonons' energy from each band edge, and α is the Fröhlich coupling. The model leaves out short-range forces, which can trap a carrier whatever its α.", "Here k is in the reciprocal vectors of the cell that is given.", "The remaining notes are on the crystal's structure and ground state.", "r²SCAN puts Cu's and Ag's filled d levels too high, so such a compound's gap is typically 0.6 to 1.1 eV too narrow, and can close."], "caution": "Some of these results are doubtful; see the notes after them.", "values": {"electron_frohlich_coupling": null, "electron_polaron_binding_meV": null, "electron_polaron_mass_m_e": null, "hole_frohlich_coupling": 2.11, "hole_polaron_binding_meV": 44, "hole_polaron_mass_m_e": 0.74, "mean_longitudinal_polar_phonon_meV": 21}, "structure": {"cell": {"a": 3.898, "b": 14.682, "c": 10.206}, "sites": [["K", "4c", 0, 0.2519, 0.25], ["Cu", "4c", 0, 0.5328, 0.25], ["Zr", "4a", 0, 0, 0], ["Se", "4c", 0, 0.9328, 0.25], ["Se", "8f", 0, 0.3765, 0.5541]], "relaxed_in": "r²SCAN", "starting_structure": "a calculated one from the Materials Project"}, "ground_state": {"method": "r²SCAN", "program": "dft", "energy_above_hull_meV_per_atom": 0, "magnetic_order": "none"}, "notes_on_the_results": {"notes": ["ε∞ is 8.79 and ε₀ is 73.4, and 1/ε∞ − 1/ε₀, as a mean over directions, is 0.0996. The longitudinal polar modes that screen most lie between 9 and 30 meV. One mean stands for them only roughly.", "Electrons, at Γ: the conductivity mass is 0.62, and α uses ⟨√m⟩² = 0.88. Summed over the polar modes, α is 2.53, and with a mean phonon of 21 meV the length √(ħ/2mω) is 14.5 Å. The polaron is bound by 53.8 meV, and its mass is 1.3. With the band's anisotropy, the coupling is taken to add to the polaron's mass as α = 3.29 would in a round band. By direction and band, the masses run from about 0.26 to 3.6 or more, so one mass stands for them only roughly. None of these numbers for the electrons counts as a value, since in r²SCAN another valley at the zone-boundary point k = (0, 1, 0), or a flat stretch of the band, lies within 0.05 eV of their edge, and the model leaves that out.", "Holes, at Γ: the conductivity mass is 0.42, and α uses ⟨√m⟩² = 0.57. Summed over the polar modes, α is 2.11, and with a mean phonon of 20 meV the length √(ħ/2mω) is 18.3 Å. The polaron is bound by 43.6 meV, and its mass is 0.74. With the band's anisotropy, the coupling is taken to add to the polaron's mass as α = 2.79 would in a round band. By direction and band, the masses run from about 0.18 to 3.7 or more, so one mass stands for them only roughly.", "With so narrow a calculated gap, ε∞ and a light band's mass can be far off, and the polarons' values with them."]}, "run_times": {"this_property": ["r²SCAN DFPT Γ-point phonons, permittivity and Born charges with their ground state (12 atoms, 144 k-points, further k-points of its own for the field's response): 8 s on one H100 GPU.", "r²SCAN DFPT Γ-point phonons with their ground state (12 atoms, 480 k-points): 3.0 min on 16 vCPUs (AMD EPYC).", "r²SCAN single point with band energies (12 atoms, 96 k-points, bands at 56 k-points): 11 s on 16 vCPUs (AMD EPYC).", "r²SCAN single point with band energies, 2 runs (12 atoms, 96 k-points, bands at 4 k-points): 15 to 17 s each on 4 vCPUs (AMD EPYC).", "Together these used 52 vCPU-minutes and 8 s of an H100."]}}